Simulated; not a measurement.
{"formula": "LaRh2As2", "space_group": "P4/nmm", "property": "magnetic ground state among collinear orders", "method": {"name": "r²SCAN", "program": "dft", "known_error": "On metals with no moment on V to Ni or in an f shell in our tests, it told rightly whether a magnet has a net moment or is an antiferromagnet in 4 of 7, gave moments to 7 of 18 that have no magnetic order, and made weak magnets' moments several times too large. Its competing phases and elements may have used any of our builds. Put on one zero, their energies agreed within 0.13 meV per atom in nine of ten, but about one magnetic run in fifty ended in another state."}, "notes": ["The moments are spins alone, and a site's is that within a sphere whose radius is about 0.4 of its atom's shortest bond.", "A label such as Rh1 counts that element's sites, in the structure's order."], "caution": "Some of these results are doubtful; see the notes after them.", "values": {"magnetic_order": "antiferromagnetic", "kind_of_order_is_decided_in_this_method": false, "net_moment_μB_per_formula_unit": 0.0, "site_moments_μB": {"Rh1": [0.35, -0.35]}, "list_of_orders": [{"order": "the ground state's order (spins opposed in none of the Rh1–Rh1 pairs at 3.07 Å and all at 9.86 Å)", "energy_meV_per_magnetic_atom": -0.9}, {"order": "parallel spins", "energy_meV_per_magnetic_atom": 0}, {"order": "spins opposed in half of the Rh1–Rh1 pairs at 3.07 Å and none at 9.86 Å (0.2 μB on Rh)", "energy_meV_per_magnetic_atom": 7.0}, {"order": "spins opposed in half of the Rh1–Rh1 pairs at 3.07 Å and all at 9.86 Å (0.2 μB on Rh)", "energy_meV_per_magnetic_atom": 7.4}]}, "structure": {"origin_choice": 2, "cell": {"a": 4.348, "c": 9.859}, "sites": [["La", "2c", 0.25, 0.25, 0.2553], ["Rh", "2a", 0.75, 0.25, 0], ["Rh", "2c", 0.25, 0.25, 0.6156], ["As", "2b", 0.75, 0.25, 0.5], ["As", "2c", 0.25, 0.25, 0.8662]], "relaxed_in": "r²SCAN", "starting_structure": "a calculated one from the Materials Project"}, "ground_state": {"method": "r²SCAN", "program": "dft", "energy_above_hull_meV_per_atom": 0}, "notes_on_the_results": {"notes": ["By their coarse meshes of k-points, the list's energies can be several meV off.", "The magnetic order is undecided, since the lowest states are too close to rank with confidence. One of them has a net moment of 0.4 μB per formula unit, and the values are for another. Spins are parallel out to 9.72 Å, and opposed in all of the Rh1–Rh1 pairs at 9.86 Å and in all at 10.33 Å. The spins form alternating (001) layers, 9.9 Å apart. DFT often gives a metal weak moments that the real one lacks, so this one's may not be real.", "This is the lowest state found from nine collinear starts. The list's distances and energies, per magnetic atom, are from rougher runs with fewer k-points, on the structure relaxed from parallel spins. With the full k-points, and relaxed only where that promised a gain, this state lies 0.5 meV per magnetic atom below parallel spins. Relaxing this order promised next to no gain, so its structure is the one to which the parallel start relaxed. The list leaves out the state without moments, which lies at +12.3. The atoms that count as magnetic here are half of the Rh.", "The ground state leaves out spin–orbit coupling, which is strong on Rh, and can change or remove the moments, and with them the order and any gap."]}}